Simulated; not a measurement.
{"series": "A radical breaks one of a surface atom's bonds (the etchant: X; the surface: Si(100)-(2×1), with one X on each dimer atom; the site: 1; the bond: to *Si (a back bond); the atom's end groups: X; the atom's bonds to the solid: 3; the atom that the radical attacks: the reacting one; the reacting element: Ge)", "what_changes": "the halogen X", "about": "These values are gathered from the members' own records, and the series may have further members that aren't given here. A pair of members is compared in the methods that have both. The methods disagree on it if two put it in opposite orders, each by more than any stated margin, and it's otherwise too close to tell if one is within that margin. Signs are counted likewise. A percentage is null where the mean size is within the margin. Agreement between methods doesn't show that they're right.", "quantities": [{"quantity": "the reaction energy, in eV", "methods_and_checks": ["Plane-wave PAW DFT on slabs in the DFT code, with no zero-point terms. A learned potential proposed the structures, r²SCAN+rVV10 converged them, and any other method is a single point on those. For five abstractions of H from silanes and germane by H or Br atoms in the gas, whose measured activation energies are 0.03 to 0.22 eV, r²SCAN+rVV10 and HSE06-D3(BJ) gave no barrier, and CCSD(T) on r²SCAN+rVV10's paths was 67% too low, so all missed our mark. The highest step of one atom's removal didn't predict the measured activation energies of eight whole etches of Si and SiO₂, and missed our mark. Three of those, all by halogens or their atoms, had a stage for which no path to a stable product was found, and the other five were off by 0.8 eV on average (about 80%). RPBE has no dispersion term, so can put a state that dispersion binds, as it does a large adsorbed molecule, far too high. The methods' agreement is therefore also counted without it. A value “on a cluster” is a hybrid's on the slab, corrected to the named method on a cluster that is cut from it, and so isn't independent of that hybrid's."], "members": [{"member": "F", "note": "Its own record lists a doubt. A search for the etchant's first reaction there has a record of its own.", "r²SCAN+rVV10": -2.95, "CCSD(T) on a cluster": -2.6, "HSE06-D3(BJ)": -2.65, "rev-vdW-DF2": -3.1, "RPBE": -2.61, "ωB97M-V on a cluster": -2.7}, {"member": "Cl", "note": "Its own record lists a doubt.", "r²SCAN+rVV10": -1.19, "CCSD(T) on a cluster": -0.82, "HSE06-D3(BJ)": -1.09, "rev-vdW-DF2": -1.23, "RPBE": -0.47, "ωB97M-V on a cluster": -0.99}], "agreement": {"margin": 0.03, "all methods but CCSD(T) on a cluster and RPBE and ωB97M-V on a cluster": {"on_each_member's_sign": {"agree": 2, "disagree": 0}, "on_each_pair's_order": {"agree": 1, "disagree": 0}}, "all methods": {"on_each_member's_sign": {"agree": 2, "disagree": 0}, "on_each_pair's_order": {"agree": 1, "disagree": 0}}, "HSE06-D3(BJ) against r²SCAN+rVV10": {"on_each_member's_sign": {"agree": 2, "disagree": 0}, "on_each_pair's_order": {"agree": 1, "disagree": 0}, "mean_difference": 0.2, "mean_absolute_difference_as_percent_of_the_mean_size": 9.7, "mean_absolute_difference_in_changes_between_members_as_percent_of_their_mean_size": 11.4}, "rev-vdW-DF2 against r²SCAN+rVV10": {"on_each_member's_sign": {"agree": 2, "disagree": 0}, "on_each_pair's_order": {"agree": 1, "disagree": 0}, "mean_difference": -0.095, "mean_absolute_difference_as_percent_of_the_mean_size": 4.6, "mean_absolute_difference_in_changes_between_members_as_percent_of_their_mean_size": 6.2}, "CCSD(T) on a cluster against r²SCAN+rVV10": {"on_each_member's_sign": {"agree": 2, "disagree": 0}, "on_each_pair's_order": {"agree": 1, "disagree": 0}, "mean_difference": 0.36, "mean_absolute_difference_as_percent_of_the_mean_size": 17.4, "mean_absolute_difference_in_changes_between_members_as_percent_of_their_mean_size": 1.1}, "RPBE against r²SCAN+rVV10": {"on_each_member's_sign": {"agree": 2, "disagree": 0}, "on_each_pair's_order": {"agree": 1, "disagree": 0}, "mean_difference": 0.53, "mean_absolute_difference_as_percent_of_the_mean_size": 25.6, "mean_absolute_difference_in_changes_between_members_as_percent_of_their_mean_size": 21.6}, "ωB97M-V on a cluster against r²SCAN+rVV10": {"on_each_member's_sign": {"agree": 2, "disagree": 0}, "on_each_pair's_order": {"agree": 1, "disagree": 0}, "mean_difference": 0.225, "mean_absolute_difference_as_percent_of_the_mean_size": 10.9, "mean_absolute_difference_in_changes_between_members_as_percent_of_their_mean_size": 2.8}}}]}